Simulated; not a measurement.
{"formula": "V2CrPtN", "space_group": "P4/mmm", "property": "optical response and colour of a metal", "method": {"name": "r²SCAN", "program": "dft", "known_error": "In our tests on 21 metals, its reflectance near 633 nm missed the measured one by 4 percentage points in the median, but by 19 to 28 in copper, TiN and AuAl₂, and in an earlier test by 38 in VN."}, "notes": ["The spectrum is that of independent particles, without local fields or spin–orbit coupling. The free electrons' damping isn't calculated, but taken as 0.1 eV. The transitions between bands are smeared by 0.1 eV, and their lifetimes, which would smooth peaks and dips, are left out.", "A reflectance is a flat surface's at normal incidence, and the colour is that of its mirror reflection in daylight. They and ε are means over polarisations. The film is free-standing and has that mean ε, and the sunlight is AM1.5G. The sphere is far smaller than the wavelength, and a value for a range is a mean over photon energy.", "These are the figures of the magnetic order that is given, and can change much with that order. The plasma energy and colour can be far off if the moments are false.", "The lowest plasmon is taken as the first energy at which ε₁ rises through zero with an ε₂ under 2, or under 5 if that zero is sharp. The strongest peak of energy loss can lie far higher. Over 8 eV ε₁ often grazes zero, so the plasmon can be many eV wide, and another zero could have counted. Its energy hasn't been tested against measurement.", "The remaining notes are on the crystal's structure and ground state.", "r²SCAN can give a metal moments that are too large, or that the real one lacks, and can choose the wrong order."], "structure": {"cell": {"a": 3.929, "c": 3.957}, "sites": [["V", "2e", 0, 0.5, 0.5], ["Cr", "1a", 0, 0, 0], ["Pt", "1c", 0.5, 0.5, 0], ["N", "1b", 0, 0, 0.5]], "relaxed_in": "r²SCAN", "starting_structure": "a calculated one from the Open Quantum Materials Database"}, "values": {"unscreened_plasma_energy_of_free_electrons_eV": 4.08, "least_unscreened_plasma_energy_over_polarisations_eV": 3.98, "polarisation_of_plasmon_and_onset": "none, as they are those of the mean ε", "lowest_plasmon_eV": 11.87, "interband_onset_eV": null, "reflectance_percent": {"450 nm": 50, "550 nm": 56, "633 nm": 58, "650 nm": 58}, "permittivity_at_633_nm": {"ε1": 0.27, "ε2": 25}, "interband_ε2": {"0.5 eV": 41, "0.75 eV": 40, "1 eV": 32, "1.25 eV": 31, "1.5 eV": 32, "2 eV": 25, "3 eV": 18, "5 eV": 9.7}, "colour_CIELAB": {"L*": 79, "a*": 0, "b*": 5, "C*": 5}, "sunlight_absorbed_by_an_opaque_piece_percent": 42, "daylight_through_a_10_nm_film_percent": 20, "width_of_hyperbolic_range_eV": 0.0, "absorption_of_a_small_sphere_in_water_um2_per_um3": {"400 to 700 nm": 13, "700 to 1350 nm": 4.2}, "mean_interband_ε2_from_800_to_2500_nm": 35}, "ground_state": {"method": "r²SCAN", "program": "dft", "energy_above_hull_meV_per_atom": 57, "magnetic_order": "ferrimagnetic"}, "notes_on_the_results": {"notes": ["The free electrons' plasma energy is 4.08 eV (4.0 across c and 4.3 along c). The mean ε₁ first rises through zero at 0.71 eV, but with an ε₂ of 44 that is too damped to count as a plasmon. The lowest zero that is sharp, or has little loss, is the plasmon at 11.87 eV.", "The mean ε₂ of the transitions between bands is already over 1 at 0.3 eV, the lowest energy that is looked at, so no onset is given. A clear window, in which it stays under 1 just above the plasmon, is looked for only where the plasmon lies under 5 eV.", "At 633 nm, by axis, ε is −2.6 + 25i across c and 6.0 + 25i along c. Depending on the polarisation, it reflects 59% across c and 54% along c, a contrast of 5 points.", "The absorption of a small sphere of it in water has no strong, clear peak between 0.5 and 5 eV, but rises to 49 μm² per μm³ by 5 eV. The sphere's plasmon needs ε₁ near −3.5 and a small ε₂.", "From 1.67 eV to 2.42 eV, ε₁ is negative for one polarisation and positive for another, and that is the widest of several such stretches. But to count as hyperbolic it has to be larger in size than ε₂ in both, and no such range is 0.05 eV wide. Within that stretch it comes nearest at 1.84 eV, where ε is −3.8 + 29i across c and 7.6 + 24i along c."]}, "run_times": {"this_property": ["r²SCAN single point with independent-particle optics (5 atoms, 1,400 k-points, 700-point k-mesh for the optics, 74 bands, k·p interpolation between the k-points, spin-polarised): 69 s on 4 vCPUs (AMD EPYC)."]}}